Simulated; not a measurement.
{"formula": "Rb2TcCl6", "space_group": "I4/mmm", "property": "refractive index and optical absorption", "method": {"name": "r²SCAN+rVV10 by independent particles, moved to HSE06's gap, without excitons, local fields, phonons or spin–orbit coupling", "program": "dft", "known_error": "We have no test on magnets, and in our tests on 54 other crystals with direct gaps over 1.2 eV, it missed the refractive index measured below the gap by 3% on average."}, "notes": ["In a magnet one shift for all transitions is crude, and those within an ion's own shell, which colour many such crystals, are missing.", "The onsets share the error of HSE06's gap. In our one test on a magnet of a 4d or 5d metal HSE06's gap was about 2 eV wider than the measured one, and in 44 magnetic insulators of 3d metals it missed by 0.7 eV on average.", "The remaining notes are on the crystal's structure and ground state.", "Without a U, the gap in r²SCAN+rVV10 of a compound with moments on an open d shell can be several times too narrow.", "r²SCAN+rVV10 can choose the wrong magnetic order, or give one to a crystal that really has none."], "values": {"refractive_index_at_long_wavelengths": 1.88, "electronic_permittivity": 3.55, "refractive_index_at_589_nm": 1.95, "abbe_number": 17, "onset_of_direct_absorption_at_1_per_μm_eV": 3.49, "onset_above_band_gap_eV": 0.36, "onset_of_direct_absorption_at_10_per_μm_eV": 3.54, "direct_absorption_at_589_nm_per_μm": 0, "efficiency_of_an_ideal_solar_cell_0.5_μm_thick_by_direct_absorption_percent": 0.9}, "structure": {"cell": {"a": 6.977, "c": 9.846}, "sites": [["Rb", "4d", 0, 0.5, 0.25], ["Tc", "2a", 0, 0, 0], ["Cl", "4e", 0, 0, 0.2398], ["Cl", "8h", 0.2393, 0.2393, 0]], "relaxed_in": "r²SCAN+rVV10", "starting_structure": "a calculated one from the Open Quantum Materials Database"}, "ground_state": {"method": "r²SCAN+rVV10", "program": "dft", "energy_above_hull_meV_per_atom": 0, "magnetic_order": "antiferromagnetic"}, "notes_on_the_results": {"notes": ["Every transition is moved up by 1.18 eV, which makes the least direct gap 3.30 eV, as in HSE06. The band gap in HSE06 is 3.13 eV, and without phonons nothing is absorbed between the two.", "The transition across r²SCAN+rVV10's least direct gap is forbidden or nearly so: its Kane energy 2|p|²/m is under 0.01 eV. The first transition at that point whose mean Kane energy is 1 eV or more lies 0.90 eV higher.", "The polarisations' onsets lie close together: their spread, from where one reaches 1 per μm to where all do, is 0.01 eV.", "Up to 10 eV, the mean ε₂, smoothed by 0.1 eV, has 6 peaks, of which the lowest in energy and the most prominent are 1.2 at 3.6 eV, 3.5 at 4.4 eV, 3.7 at 6.2 eV and 3.6 at 7.0 eV.", "Sunlight (AM1.5G) offers 1.2 mA/cm² above the band gap of 3.13 eV, of which a film 500 nm thick on a mirror, with no reflection at its front, absorbs 0.3 by direct transitions. With only the radiative loss of a perfect absorber with that gap, a film's efficiency would be 0.9%.", "The remaining notes are on the crystal's structure and ground state.", "The crystal's structure is within 0.1 Å of space group Fm-3m.", "The crystal's relaxation began in space group I4/m with 9 atoms in the primitive cell, and ended within 0.03 Å of the higher symmetry of space group I4/mmm."]}, "run_times": {"this_property": ["HSE06 single point with band energies (18 atoms, 3×3×3 k-mesh, bands at 7 k-points, spin-polarised): 47 s on 16 vCPUs (Intel Xeon).", "r²SCAN+rVV10 single point with independent-particle optics (18 atoms, 96 k-points, 48-point k-mesh for the optics, 171 bands, k·p interpolation between the k-points, spin-polarised): 64 s on 16 vCPUs (Intel Xeon).", "r²SCAN+rVV10 single point with independent-particle optics (18 atoms, 96 k-points, 1 k-point for the optics, 43 empty bands, spin-polarised): 55 s on 16 vCPUs (Intel Xeon).", "Together these used 44 vCPU-minutes."]}}